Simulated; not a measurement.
{"formula": "MgAu2F8", "space_group": "P2_1/c", "property": "point defect", "of": {"defect": "Au vacancy"}, "method": {"name": "r²SCAN supercell at one k-point, searched from several starting structures in PBEsol, corrected for its size, and set against HSE06's band edges", "program": "VASP 6.6.1, with our DFT code for the band edges and the permittivity, and pydefect 0.10.1 for the correction"}, "notes": ["Charges from +1 to −3 were calculated, in a supercell of 88 atoms whose images lie 11.1 Å apart. There, at one mean-value k-point, away from Γ, VASP relaxed 24 defect structures with PBEsol, and then, with r²SCAN, the best at each charge that the defect held. A relaxation stops, often at its first step in the second functional, once it is predicted to gain under 4 meV more in the first or 8 meV in the second, and that gain is counted. One that runs out of steps may have up to 50 meV left. The size correction (after Kumagai and Oba) uses a static permittivity of 3.8 to 4.9 by axis.", "The band edges are HSE06's, by our DFT code, 4.2 eV apart. Aligned by the mean electrostatic potential, HSE06's valence-band top lies 1.04 eV below r²SCAN's, and its conduction-band bottom 0.67 eV above r²SCAN's, whose gap is 2.47 eV with the supercell's settings. These values leave out spin–orbit coupling, which narrows the ground state's gap by 0.14 eV. Unless it is said below, a deep level stays put while those edges move, so its depth changes by that edge's shift.", "Only the nearest neighbours are listed, so longer bonds may be left out.", "The remaining notes are on the crystal's structure and ground state.", "In our tests on compounds of Rh, Ir, Pd, Pt or Au with oxygen or a halogen, the gap in r²SCAN was typically 30 to 50% narrower than HSE06's, which may itself be too wide.", "With spin–orbit coupling a gap in r²SCAN is usually too narrow, so it needn't be nearer the real one than the gap without."], "caution": "Some of these results are doubtful; see the notes after them.", "values": {"stable_charges": null, "transition_levels": null, "formation_energy_with_fermi_level_at_valence_band_top_eV": null, "formation_energy_with_fermi_level_in_mid_gap_eV": null}, "structure": {"cell": {"a": 5.494, "b": 5.543, "c": 10.694, "beta": 109.55}, "sites": [["Mg", "2a", 0, 0, 0], ["Au", "4e", 0.3715, 0.206, 0.3363], ["F", "4e", 0.0739, 0.0986, 0.19], ["F", "4e", 0.1671, 0.2109, 0.4553], ["F", "4e", 0.3251, 0.6866, 0.521], ["F", "4e", 0.4287, 0.6974, 0.2788]], "relaxed_in": "r²SCAN", "starting_structure": "a measured one from the Crystallography Open Database"}, "ground_state": {"method": "r²SCAN", "program": "our DFT code", "energy_above_hull_meV_per_atom": 0, "magnetic_order": "none"}, "notes_on_the_results": {"notes": ["The defect's levels aren't settled, since at a charge of −1 and −3 a run didn't finish or didn't settle.", "The study goes on without counting those runs of the defect, so none of the numbers below is settled. That leaves no calculated state at a charge of −3, though one there may be stable. It may lie far lower, so any formation energy below may be far too high, and any charge beyond those that were calculated is a guess. As the Fermi level rises through the gap, the defect's charge goes from 0 to −1. (0/−1) lies 2.68 eV above the valence-band top and 1.50 eV below the conduction-band bottom: its hole traps itself on a single F (one with 1 Mg neighbour). That comes from the closed shell's own orbital, counted from the band edge, which avoids the self-interaction that spreads such a carrier. This level moves with that edge, so HSE06's shift is no part of its depth.", "At a charge of −1, one F atom nearby moves 1.9 Å, and then has 1 F at 1.69 Å and 1 Mg at 1.96 Å, while one other F atom moves 1.3 Å. At a charge of 0 the defect has the trapped hole. 93% of its orbital is on one F. The F's bond to Mg, of 1.83 Å, lengthens by 0.14 Å.", "Formation energy, not settled: 3.97 eV with the Fermi level in mid-gap (3.97 eV at the valence-band top and 2.47 eV at the conduction-band bottom), under the conditions of growth that favour the defect most, with a chemical potential, counted from the element at 0 K, of −1.52 eV for Au, in equilibrium with F₂ gas at 1000 K and 1 bar and solid MgF₂ from the Materials Project. Under the conditions that favour it least, it costs 1.52 eV more.", "At a charge of 0 the defect can capture an electron from the conduction-band bottom, which frees 1.50 eV. Its luminescence isn't settled, since its levels aren't, so these numbers are only for information. The atoms then move, by 4.1 amu^½ Å in mass-weighted distance, and give 0.64 eV to phonons, so the emission peaks at 0.86 eV. Of that relaxation, 0.25 eV is the correction for the cell's size, mostly for the ions' polarisation beyond it. The motion and its forces are only those within the cell. By the forces that set off that motion, the phonons' mean energy is 50 meV, and so the Huang–Rhys factor is 13. That makes the band 0.42 eV wide at half its height in the cold, and 0.49 eV at 300 K. The two states' parabolas cross 0.29 eV up, which is the classical barrier to capture without light. Any error in HSE06's gap passes into these energies.", "At a charge of +1, −1 and −3 at least one starting structure didn't settle, or rearranged the whole cell, and is left out. At a charge of −1 or above, the vacancy's holes can bond the anions around it in many ways. So further starting structures brought those anions together, or moved one towards the empty site. The most promising new structures, if any, were also relaxed in r²SCAN, and count where it finds them clearly lower. A still lower one isn't ruled out.", "The remaining notes are on the crystal's structure and ground state.", "Learned potentials relaxed some other structures of this formula and put them higher, and DFT didn't calculate them, so one may still be lower."], "on_the_method": {"known_error": "This sort of defect wasn't checked systematically, but donors' levels deeper than 0.1 eV were 0.4 eV from measured ones on average, and anion vacancies' 0.6 eV; formation energies were 0.5 eV off for Schottky and Frenkel pairs, nearly all in halides, and a like calculation of neutral oxygen vacancies was 0.8 eV off."}}, "run_times": {"this_property": ["Our DFT code, r²SCAN single point (22 atoms, 36 k-points): 12 s on 4 vCPUs (AMD EPYC).", "Our DFT code, HSE06 single point with band energies (22 atoms, 36 k-points, bands at 4 k-points): 2.1 min on 16 vCPUs (AMD EPYC).", "Our DFT code, r²SCAN single point with band energies (22 atoms, 72 k-points, bands at 4 k-points): 19 s on 4 vCPUs (AMD EPYC).", "Our DFT code, r²SCAN DFPT Γ-point phonons, permittivity and Born charges with their ground state (22 atoms, 48 k-points, further k-points of its own for the field's response): 86 s on 16 vCPUs (AMD EPYC).", "pydefect, finite-size charge corrections, 22 runs: 2 to 4 s each on 4 vCPUs, summing to 64 s.", "Its runs, timed or not, include those on the perfect crystal, and any on an element, but not those behind its hull of competing phases."]}}